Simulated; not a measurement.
{"formula": "KLiThTe3", "space_group": "Cmcm", "property": "spin–orbit splittings at the band edges", "method": {"name": "r²SCAN with spin–orbit coupling", "program": "dft", "known_error": "In our tests on 11 semiconductors with no atom heavier than tellurium, r²SCAN's split-off energies were typically 5% under the measured ones (in Carrier and Wei, arXiv:cond-mat/0403409), while its gaps are usually too narrow, and its spin splittings have had only one test against measurement (Sakano et al., arXiv:1205.3005)."}, "notes": ["The bands, and so the gap, were made self-consistent with spin–orbit coupling, with no atom moved.", "The crystal has an inversion, which with time reversal keeps every level twofold, so no band's spins are split.", "Coordinates of k are in the reciprocal axes of the conventional cell.", "The remaining notes are on the crystal's structure and ground state.", "The gap in r²SCAN+rVV10 is typically 20 to 30% too narrow, by our tests.", "With spin–orbit coupling a gap in r²SCAN+rVV10 is usually too narrow, so it needn't be nearer the real one than the gap without."], "structure": {"cell": {"a": 4.563, "b": 15.062, "c": 11.871}, "sites": [["K", "4c", 0, 0.2527, 0.25], ["Li", "4c", 0, 0.5338, 0.25], ["Th", "4a", 0, 0, 0], ["Te", "4c", 0, 0.9312, 0.25], ["Te", "8f", 0, 0.3647, 0.5579]], "relaxed_in": "r²SCAN+rVV10", "starting_structure": "a calculated one from the Open Quantum Materials Database"}, "values": {"r²SCAN_gap_without_the_coupling_eV": 1.94, "r²SCAN_gap_with_the_coupling_eV": 1.76, "valence_top_at": "near k = (0, 0, 0.33)", "conduction_bottom_at": "zone-boundary point k = (0, 1, 0)", "valence_spin_splitting_meV": 0, "valence_spin_splitting_coefficient_α_eV_Å": 0, "conduction_spin_splitting_meV": 0, "conduction_spin_splitting_coefficient_α_eV_Å": 0}, "ground_state": {"method": "r²SCAN+rVV10", "program": "dft", "energy_above_hull_meV_per_atom": 0, "magnetic_order": "none"}, "notes_on_the_results": {"notes": ["Without the coupling, neither edge is a threefold level that lies clear of the other bands, so no split-off energy is given."]}, "run_times": {"this_property": ["r²SCAN single point, 2 runs (12 atoms): 13 s (24 k-points) and 29 s (96 k-points) on 4 vCPUs (Intel Xeon).", "r²SCAN single point with band energies (12 atoms, 24 k-points, bands at 49 k-points): 8 s on 16 vCPUs (Intel Xeon).", "r²SCAN single point with band energies, 2 runs (12 atoms, 24 k-points): 30 s (bands at 28 k-points) and 31 s (bands at 29 k-points) on 4 vCPUs (Intel Xeon).", "r²SCAN+SOC single point with band energies (12 atoms, 24 k-points, with a search for the band edges over many further k-points): 49 s on 16 vCPUs (Intel Xeon).", "Together these used 22 vCPU-minutes."]}}